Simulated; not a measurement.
{"formula": "Ca3La2Ru2", "space_group": "C2/m", "property": "optical response and colour of a metal", "method": {"name": "r²SCAN", "program": "dft", "known_error": "In our tests on 21 metals, its reflectance near 633 nm missed the measured one by 4 percentage points in the median, but by 19 to 28 in copper, TiN and AuAl₂, and in an earlier test by 38 in VN."}, "notes": ["The spectrum is that of independent particles, without local fields or spin–orbit coupling. The free electrons' damping isn't calculated, but taken as 0.1 eV. The transitions between bands are smeared by 0.1 eV, and their lifetimes, which would smooth peaks and dips, are left out.", "A reflectance is a flat surface's at normal incidence, and the colour is that of its mirror reflection in daylight. They and ε are means over polarisations. The film is free-standing and has that mean ε, and the sunlight is AM1.5G. The sphere is far smaller than the wavelength, and a value for a range is a mean over photon energy.", "r²SCAN misplaces the f levels of La, so the transitions from or to them are unreliable.", "The lowest plasmon is taken as the first energy at which ε₁ rises through zero with an ε₂ under 2, or under 5 if that zero is sharp. The strongest peak of energy loss can lie far higher. Over 8 eV ε₁ often grazes zero, so the plasmon can be many eV wide, and another zero could have counted. Its energy hasn't been tested against measurement."], "structure": {"cell": {"a": 12.916, "b": 3.913, "c": 8.987, "beta": 111.94}, "sites": [["Ca", "2a", 0, 0, 0], ["Ca", "4i", 0.1253, 0, 0.4185], ["La", "4i", 0.3168, 0, 0.1918], ["Ru", "4i", 0.3044, 0, 0.794]], "relaxed_in": "r²SCAN", "starting_structure": "a calculated one from the Alexandria database"}, "values": {"unscreened_plasma_energy_of_free_electrons_eV": 2.58, "least_unscreened_plasma_energy_over_polarisations_eV": 2.03, "polarisation_of_plasmon_and_onset": "in the direction in which the crystal conducts best", "lowest_plasmon_eV": 11.34, "interband_onset_eV": null, "reflectance_percent": {"450 nm": 47, "550 nm": 50, "633 nm": 54, "650 nm": 55}, "permittivity_at_633_nm": {"ε1": -2.2, "ε2": 17}, "interband_ε2": {"0.5 eV": 42, "0.75 eV": 27, "1 eV": 27, "1.25 eV": 21, "1.5 eV": 26, "2 eV": 16, "3 eV": 11, "5 eV": 4.6}, "plasmonic_quality_−ε1/ε2_at_633_nm": 0.13, "colour_CIELAB": {"L*": 76, "a*": 1, "b*": 3, "C*": 3}, "sunlight_absorbed_by_an_opaque_piece_percent": 47, "daylight_through_a_10_nm_film_percent": 29, "width_of_hyperbolic_range_eV": 0.0, "absorption_of_a_small_sphere_in_water_um2_per_um3": {"400 to 700 nm": 20, "700 to 1350 nm": 5.5}, "mean_interband_ε2_from_800_to_2500_nm": 27}, "ground_state": {"method": "r²SCAN", "program": "dft", "energy_above_hull_meV_per_atom": 49, "magnetic_order": "none"}, "notes_on_the_results": {"notes": ["The free electrons' plasma energy is 2.58 eV (3.0 along b, 2.7 at 8° from a and 2.0 nearly perpendicular to the ab plane). The plasmon is given for light polarised in the direction in which the crystal conducts best. That polarisation's ε₁ first rises through zero at 0.62 eV, but with an ε₂ of 30 that is too damped to count as a plasmon. The lowest zero that is sharp, or has little loss, is the plasmon at 11.34 eV.", "For light polarised in the direction in which the crystal conducts best, the ε₂ of the transitions between bands is already over 1 at 0.3 eV, the lowest energy that is looked at, so no onset is given. A clear window, in which it stays under 1 just above the plasmon, is looked for only where the plasmon lies under 5 eV.", "At 633 nm, by axis, ε is −5.0 + 13i perpendicular to the ab plane, −2.5 + 18i along b and 1.0 + 19i along a. Depending on the polarisation, the reflectance runs from 52 to 55%, a contrast of 3 points.", "The absorption of a small sphere of it in water has no strong, clear peak between 0.5 and 5 eV, but rises to 106 μm² per μm³ by 5 eV. The sphere's plasmon needs ε₁ near −3.5 and a small ε₂.", "From 1.56 eV to 2.19 eV, ε₁ is negative for one polarisation and positive for another, and that is the widest of several such stretches. But to count as hyperbolic it has to be larger in size than ε₂ in both, and no such range is 0.05 eV wide. Within that stretch it comes nearest at 1.74 eV, where ε is −6.3 + 27i along b and 4.9 + 21i at 12° from a."]}, "run_times": {"this_property": ["r²SCAN single point with independent-particle optics (7 atoms, 288 k-points, 150 bands, k·p interpolation between the k-points): 2.1 min on 4 vCPUs (AMD EPYC)."]}}